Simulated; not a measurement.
{"formula": "LiAlCr4Te8", "space_group": "F-43m", "property": "effective masses", "method": {"name": "r²SCAN+rVV10 without spin–orbit coupling or phonons, as the bare bands' conductivity masses, averaged over each edge's carriers at 300 K", "program": "The DFT code and BoltzTraP2 26.3.1", "known_error": "We have no test on magnets, whose masses depend strongly on the functional."}, "notes": ["The distance to the next band is the least at one k-point, among the states within 0.1 eV of the edge.", "A density-of-states mass is that of one band with both spins which would hold as many carriers.", "Spin–orbit coupling splits a degenerate valence top, and in our tests on nine cubic crystals made the holes' density-of-states mass 1.8 times lighter.", "The moments are held in their order, which a real crystal may have lost at 300 K. Another order, even of nearly the same energy, can halve or double a heavy mass.", "The remaining notes are on the crystal's structure and ground state.", "r²SCAN+rVV10 can choose the wrong magnetic order, or give one to a crystal that really has none."], "caution": "Some of these results are doubtful; see the notes after them.", "structure": {"cell": {"a": 11.415}, "sites": [["Li", "4a", 0, 0, 0], ["Al", "4c", 0.25, 0.25, 0.25], ["Cr", "16e", 0.6287, 0.6287, 0.6287], ["Te", "16e", 0.384, 0.384, 0.384], ["Te", "16e", 0.8646, 0.8646, 0.8646]], "relaxed_in": "r²SCAN+rVV10", "starting_structure": "a calculated one, made by putting other elements into a structure from the Materials Project or the Crystallography Open Database and relaxing it with the learned potential PET-OMat"}, "values": {"electron_mass_mₑ": 0.5, "electron_density_of_states_mass_mₑ": 0.53, "effective_density_of_conduction_states_at_300_K_per_cm3": 9.7e+18, "conduction_bottom_at": "Γ", "distance_to_the_next_conduction_band_of_its_spin_eV": 0.0, "distance_to_the_conduction_bottom_of_the_other_spin_eV": 0.02, "hole_mass_mₑ": 1.1, "hole_density_of_states_mass_mₑ": 1.5, "effective_density_of_valence_states_at_300_K_per_cm3": 4.5e+19, "valence_top_at": "Γ", "distance_to_the_next_valence_band_of_its_spin_eV": 0.0, "distance_to_the_valence_top_of_the_other_spin_eV": 0.1}, "ground_state": {"method": "r²SCAN+rVV10", "program": "dft", "energy_above_hull_meV_per_atom": 12, "magnetic_order": "ferromagnetic", "kind_of_order_is_decided_in_this_method": false}, "notes_on_the_results": {"notes": ["Spin–orbit coupling, which is left out, takes much of r²SCAN+rVV10's gap, so the real masses may be far from these, and even several times lighter.", "Three bands of one spin meet at the valence top, to within 5 meV.", "The gap of these bands, 0.30 eV, is well under HSE06's, 0.52, but HSE06 can overstate the gaps of such compounds, so either may be the nearer.", "The real crystal may be a metal, without these band edges.", "The remaining notes are on the crystal's structure and ground state.", "The magnetic order is undecided, since the lowest states are too close to rank with confidence.", "The gap depends on the order: in r²SCAN+rVV10 and on the same k-points, another state, with opposed spins and no net moment, has a gap that is 0.30 eV wider.", "Calculated moments can open a gap as narrow as this crystal's in one that is really a metal, as r²SCAN's do in TaSe₂, though a real gap may also be wider."]}, "run_times": {"this_property": ["r²SCAN+rVV10 single point with band energies, 6 runs (14 atoms, 128 k-points, spin-polarised): from 17 s (bands at 10 k-points) to 3.9 min (bands at 320 k-points) on 16 vCPUs, summing to 8.8 min.", "BoltzTraP2, band interpolation and Boltzmann transport (14 atoms, 11 bands, 221 irreducible k-points): 5 s on 4 vCPUs (AMD EPYC).", "Together these used 2.3 vCPU-hours."]}}